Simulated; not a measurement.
{"formula": "RbHgNpTe3", "space_group": "Cmcm", "property": "band gap", "method": {"name": "HSE06, without phonons or spin–orbit coupling", "program": "dft", "known_error": "We have no test on such magnets, and in our tests on four magnetic dioxides of actinides HSE06 missed the measured gap by 0.3 eV on average."}, "notes": ["Spin–orbit coupling, which is left out, splits the 5f bands of neptunium, and may change this gap markedly.", "HSE06 with spin–orbit coupling isn't set up here for magnets.", "The remaining notes are on the crystal's structure and ground state.", "A partly filled 5f shell has several states in r²SCAN, and a calculation can end in one that is up to 0.1 eV per atom above the lowest, with another gap and another ranking of the magnetic orders.", "The ground state's moments on neptunium are the spins alone, without the orbital moments that spin–orbit coupling brings. The real moments on neptunium, and their order, may be quite different, or they may vanish.", "The ground state's two gaps alone don't show whether spin–orbit coupling has inverted the bands.", "r²SCAN+rVV10 can choose the wrong magnetic order, or give one to a crystal that really has none."], "caution": "The crystal's structure or ground state is in some doubt; see the notes after the results.", "values": {"band_gap_eV": 1.21, "gap_type": "direct", "valence_top_at": "Γ", "conduction_bottom_at": "Γ", "least_direct_gap_eV": 1.21, "band_gap_with_spin_orbit_eV": null}, "structure": {"cell": {"a": 4.56, "b": 15.909, "c": 11.896}, "sites": [["Rb", "4c", 0, 0.2473, 0.25], ["Hg", "4c", 0, 0.5418, 0.25], ["Np", "4a", 0, 0, 0], ["Te", "4c", 0, 0.9274, 0.25], ["Te", "8f", 0, 0.3659, 0.5504]], "relaxed_in": "r²SCAN+rVV10", "starting_structure": "a calculated one from the Open Quantum Materials Database"}, "ground_state": {"method": "r²SCAN+rVV10", "program": "dft", "energy_above_hull_meV_per_atom": 0, "band_gap_eV": 0.53, "band_gap_with_spin_orbit_eV": 0.33, "magnetic_order": "ferromagnetic", "kind_of_order_is_decided_in_this_method": false}, "notes_on_the_results": {"notes": ["Both edges belong to the majority spin.", "The remaining notes are on the crystal's structure and ground state.", "The crystal's relaxation began in space group P2_1/m with 12 atoms in the primitive cell, and ended within 0.03 Å of the higher symmetry of space group Cmcm.", "The magnetic order is undecided, since the lowest states are too close to rank with confidence.", "The gap depends on the order: in r²SCAN+rVV10 and on the same k-points, another state, with opposed spins and no net moment, has a gap that is 0.07 eV wider."]}, "run_times": {"this_property": ["HSE06 single point with band energies, 2 runs (12 atoms, 20 k-points, bands at 6 k-points, spin-polarised): 19 to 21 min each on 16 vCPUs (Intel Xeon).", "PBEsol+U single point, 2 runs (12 atoms, 8 k-points, spin-polarised): 22 s to 8.8 min each on 4 vCPUs (Intel Xeon).", "PBEsol+U search for the lowest filling of the orbitals (12 atoms, 8 k-points, spin-polarised, light settings): 8.4 min on 4 vCPUs (Intel Xeon).", "Together these used 12 vCPU-hours."]}}